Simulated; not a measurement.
{"step": "C2H5* → CH3CH* + H*", "face": "θ-CuAl₂(101)", "about": "Part of a network of reactions for the thermal atomic layer deposition of CuAl2 on itself. The slab was cut from the crystal at rev-vdW-DF2's lattice (a = 6.044, c = 4.870 Å), and is 6.3 Å thick, with its lowest 42% of atoms held and Al and Cu outermost. In rev-vdW-DF2 its surface energy is 20% above that of the lowest face that was tried, (001), at chemical potentials midway between those of the film's equilibria with its two neighbouring solids. In rev-vdW-DF2's tests of this slab with Cl, CO and an adatom, a finer k-mesh than the energies' moved an energy of adsorption by up to 0.03 eV (2.5%), a wider cell (where the site was the same) by 0.01 eV (1.1%), and more held layers by 0.11 eV (10.4%), where the percentages are of those energies' mean size. By rev-vdW-DF2's static energies this ending would take up more Al even at the film's Al-poor limit, so a lone fragment here binds to a face that would probably be partly covered. The film is taken to be this form of the crystal, though it may grow in another, or be amorphous.", "method": "Plane-wave PAW DFT in our DFT code. rev-vdW-DF2 made the structures and vibrations, from starts that learned potentials proposed, and r²SCAN+rVV10, optB88-vdW and RPBE are single points on those structures. optB88-vdW is close kin to rev-vdW-DF2, so their agreement shows little, and RPBE has no dispersion, so it binds large fragments too weakly. A star marks what is adsorbed. Each fragment is alone in its cell on a clean face, where a film that grows is crowded and rough. Energies are electronic, with no zero-point energy unless they say so. The slab is Al48Cu24, with its lowest 30 atoms held, in a cell of 1.41 nm² by 22.5 Å, with a dipole correction. Its k-mesh is 2×2 shifted for structures and 3×3 shifted for energies, which are extrapolated from a Gaussian smearing of 0.2 eV. Each energy had a search for lower electronic states. rev-vdW-DF2's also tested for a magnet, and the other methods have spin only where it found one. Wavenumbers are with the slab held still, so by the reduced mass the stretch of a bond to one of its atoms is too low, by up to about half where that atom is much the lighter. Reactants and products are each at their lowest found, and apart, from runs that aren't among those timed here. Atoms count as bonded within 1.22 times the sum of their covalent radii plus 0.1 Å, and hollows of different stacking aren't told apart.", "search": "The learned potential PET-MAD began 18 scans and 40 guesses with the bonds half made, and refined the lowest, which it also tried at 24 other places. Another learned potential climbed from 32 copies of the lowest tops. DFT tried 4 of the lowest paths, and a lower one may exist. Moves between sites and conformers are taken to be faster than the step. One calculator jumped between all these structures, which is the likely cause of any warning on its trajectory's energy.", "known_errors": ["Against 15 barriers of small molecules on Ru, Rh, Ir and NiAl, derived from measurements (three are those of functionals that match molecular beams, one of them RPBE), the mean absolute error was 0.41 eV (46% of the mean size) in rev-vdW-DF2, 0.50 (55%) in r²SCAN+rVV10, 0.35 (39%) in optB88-vdW and 0.16 (18%) in RPBE. On average rev-vdW-DF2 put the 7 from the gas 0.56 eV (77%) too low, the 5 splittings on the surface 0.29 eV (31%) too low and the 3 recombinations 0.28 eV (22%) too high. In rev-vdW-DF2, 29 differences between them of over 0.2 eV (0.87 on average) were 58% off, and 86% had the right sign. So rev-vdW-DF2 missed our pass mark (0.2 eV and 25%, with differences under 50% off and 85% right in sign). RPBE met it. Trends between faces are barely tested. No measured case had a halogen, a precursor or a large ligand, or was on Mo or a silicide.", "A random 162 steps were searched again on PET-MAD alone, about three times as hard and from another seed. In rev-vdW-DF2 its top was over 0.1 eV lower (about 14% of a typical barrier) in 24, and that much higher in 11. Only 10 of the lower ones were converged saddles that lead to the products, and those were at most 0.5 eV lower.", "As a test of the program alone, VASP made r²SCAN+rVV10 single points on the same structures for 1099 steps of smaller fragments without spin. Its barriers differed from our DFT code's by a mean 0.004 eV (0.6% of their mean size), and by at most 0.03."], "outcome": "The top is a saddle that was converged on DFT's forces, with a negative curvature along its mode. DFT relaxations from its two sides gave the structures before and after it. Those could stop at 0.05 eV/Å, so either may be a shelf and no true minimum.", "top_above_the_reactants_eV": {"rev-vdW-DF2": 1.26, "r²SCAN+rVV10": 1.24, "optB88-vdW": 1.33, "RPBE": 1.42, "range": "0.18 eV, 14% of their mean size (0.09 eV without RPBE)"}, "reaction_energy_eV": {"rev-vdW-DF2": 0.55, "r²SCAN+rVV10": 0.49, "optB88-vdW": 0.59, "RPBE": 0.7, "range": "0.21 eV, 36% of their mean size (0.10 eV without RPBE)", "signs": "agree"}, "rates": {"about": "By transition-state theory, at kT/h over the highest in free energy of the top and the two sides, with no tunnelling, diffusion or count of equivalent paths. Where two fragments meet, a constant is per site, and is to be multiplied by both coverages. The adsorbate's atoms vibrate harmonically on a rigid slab, with imaginary modes and those under 50 cm⁻¹ raised to that, which understates the entropy of what is loosely bound.", "°C": [200, 300, 400], "forward": {"rev-vdW-DF2_zero_point_change_to_the_top_eV": -0.16, "rev-vdW-DF2_prefactor_over_the_top_at_300_°C_per_s": "2.2e+12", "log10_rate_constant_per_s": {"rev-vdW-DF2": [0.5, 2.6, 4.1], "r²SCAN+rVV10": [0.8, 2.9, 4.3], "optB88-vdW": [-0.3, 2.0, 3.6], "RPBE": [-1.2, 1.2, 2.9], "range": [2.0, 1.7, 1.4], "range_without_RPBE": [1.1, 0.9, 0.7]}}, "backward": {"rev-vdW-DF2_zero_point_change_to_the_top_eV": -0.01, "rev-vdW-DF2_prefactor_over_the_top_at_300_°C_per_s": "1.1e+13", "log10_rate_constant_per_s": {"rev-vdW-DF2": [5.6, 6.9, 7.8], "r²SCAN+rVV10": [5.2, 6.6, 7.6], "optB88-vdW": [5.2, 6.6, 7.6], "RPBE": [5.5, 6.8, 7.8], "range": [0.4, 0.3, 0.2], "range_without_RPBE": [0.4, 0.3, 0.2]}}}, "in_rev-vdW-DF2": {"apart": {"C2H5*": "C to 1 Al", "CH3CH*": "C to 2 Al and 1 Cu", "H*": "H to 1 Al and 1 Cu"}, "along_the_path": {"before": {"eV_against_the_top_on_the_structures_mesh": -1.27, "parting_C1–H2_Å": 1.11, "bonded": "C to 1 Al"}, "top": {"eV_against_the_top_on_the_structures_mesh": 0.0, "parting_C1–H2_Å": 1.91, "bonded": "C to 1 Al and 1 Cu; H to 1 Cu"}, "after": {"eV_against_the_top_on_the_structures_mesh": -0.2, "parting_C1–H2_Å": 2.61, "bonded": "C to 1 Al and 1 Cu; H to 1 Al and 1 Cu"}}, "at_the_top": {"bonds_to_the_slab_Å": {"C1–Al(s)": [1.98], "C1–Cu(s)": [2.11], "H2–Cu(s)": [1.54]}, "own_bonds_Å": {"C1–H3": 1.1, "C1–C4": 1.52, "C4–H5": 1.1, "C4–H6": 1.1, "C4–H7": 1.1}, "bader_charge_e": -1.0, "bader_charges_e": {"C1": -0.8, "H2": -0.23, "H3": 0.01, "C4": 0.04, "H5": -0.02, "H6": 0.01, "H7": -0.0}, "work_function_eV": {"clean": 4.6, "with_it": 4.43}, "d_band_centre_of_the_bonded_atoms_when_clean_eV": -3.3, "largest_move_of_a_slab_atom_Å": 0.19, "wavenumbers_cm-1": "863i 59 137 174 233 333 449 498 847 917 979 1025 1206 1349 1420 1429 1690 2901 2951 2958 2974", "structure_Å": "C1 0.00 0.00 1.42; H2 1.31 -1.35 1.07; H3 0.84 0.53 1.90; C4 -0.85 -0.76 2.42; H5 -1.69 -1.29 1.94; H6 -1.28 -0.07 3.17; H7 -0.26 -1.52 2.98; Cu(s) 0.60 -1.09 -0.27; Al(s) -0.84 1.07 -0.01"}}, "run_times": ["a search for a fragment's poses with the learned potential PET-MAD (79 atoms): 240 s on 16 vCPUs (AMD EPYC).", "a search for a step's saddles with the learned potential PET-MAD (79 atoms): 1,158 s on 16 vCPUs (Intel Xeon).", "rev-vdW-DF2 search for a saddle and its ends in our DFT code, with the learned potential PET-MAD choosing the steps, 2 runs (79 atoms): 251 to 616 s each on 16 vCPUs (AMD EPYC).", "rev-vdW-DF2 relaxation of a slab in our DFT code (72 atoms): 53 s on 16 vCPUs (Intel Xeon).", "rev-vdW-DF2 single point on a slab in our DFT code, with a search for lower electronic states, 3 runs (72 to 79 atoms): 18 to 778 s each on 16 vCPUs (AMD EPYC, Intel Xeon).", "r²SCAN+rVV10 single point on a slab in our DFT code, with a search for lower electronic states, 2 runs (72 to 79 atoms): 152 to 219 s each on 16 vCPUs (Intel Xeon).", "optB88-vdW single point on a slab in our DFT code, with a search for lower electronic states, 2 runs (72 to 79 atoms): 28 to 58 s each on 16 vCPUs (AMD EPYC).", "RPBE single point on a slab in our DFT code, with a search for lower electronic states, 2 runs (72 to 79 atoms): 21 to 55 s each on 16 vCPUs (AMD EPYC).", "searches for saddles and their ends with a learned potential, and not DFT (79 atoms): 20 s on one shared H100.", "rev-vdW-DF2 force constants of an adsorbate by finite differences in our DFT code, 2 runs (79 atoms): 254 to 527 s each on 16 vCPUs (AMD EPYC, Intel Xeon)."]}